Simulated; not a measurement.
{"formula": "CaTa2O(P4O13)(P2O7)", "space_group": "C2/m", "property": "point defect", "of": {"defect": "Ti on Ta's site", "site": ["Ta", "4g", 0, 0.2444, 0]}, "method": {"name": "HSE06 supercell at one k-point, with the atoms held where r²SCAN left them after a search in PBEsol, and corrected for its size", "program": "VASP 6.6.1, with our DFT code for the band gap and the permittivities, and pydefect 0.10.1 for the correction", "known_error": "Only two deep acceptors' levels were checked, which were 0.06 and 0.13 eV deeper than measured; it binds localised holes less deeply than our study in r²SCAN, by up to 2 eV in the widest gaps."}, "notes": ["Where Ti has a partly filled d or f shell, its levels are less sure, since its structures and spins come from semilocal functionals, and a hybrid too can misplace such a shell.", "Only the nearest neighbours are listed, so longer bonds may be left out.", "In such a compound of Ta, HSE06's gap may be too wide as well as too narrow, and the levels' depths err with it.", "The remaining notes are on the crystal's structure and ground state.", "In a wide-gap oxide of Ti, V, Nb, Ta, Mo or W, the gap in r²SCAN is typically 0 to 15% below the measured edge of absorption, by our tests."], "caution": "Some of these results are doubtful; see the notes after them.", "structure": {"cell": {"a": 13.312, "b": 10.642, "c": 12.413, "beta": 96.08}, "sites": [["Ca", "4i", 0.2248, 0, 0.6334], ["Ta", "4g", 0, 0.2444, 0], ["Ta", "4i", 0.2867, 0, 0.3209], ["P", "4i", 0.1403, 0, 0.9088], ["P", "4i", 0.3434, 0, 0.043], ["P", "8j", 0.0597, 0.2644, 0.6027], ["P", "8j", 0.1108, 0.2399, 0.267], ["O", "4h", 0, 0.3321, 0.5], ["O", "4i", 0.1265, 0, 0.7896], ["O", "4i", 0.2595, 0, 0.9428], ["O", "4i", 0.2779, 0, 0.4601], ["O", "4i", 0.2974, 0, 0.1463], ["O", "8j", 0.0245, 0.1956, 0.3385], ["O", "8j", 0.0573, 0.2386, 0.1497], ["O", "8j", 0.0943, 0.3815, 0.9722], ["O", "8j", 0.0988, 0.1161, 0.9647], ["O", "8j", 0.1014, 0.3701, 0.6764], ["O", "8j", 0.1306, 0.1702, 0.5689], ["O", "8j", 0.1518, 0.364, 0.2991], ["O", "8j", 0.185, 0.1312, 0.2774]], "relaxed_in": "r²SCAN", "starting_structure": "a guess, made by putting other elements into another crystal's structure, and relaxing or resizing it with learned potentials"}, "values": {"host_band_gap_eV": 4.82, "stable_charges": [0, -1], "further_charges_may_be_stable": true, "transition_levels": [{"charges": "0/-1", "above_valence_band_eV": 0.8, "below_conduction_band_eV": 4.01}]}, "ground_state": {"method": "r²SCAN", "program": "our DFT code", "energy_above_hull_meV_per_atom": 0, "magnetic_order": "none"}, "notes_on_the_results": {"notes": ["Charges from +1 to −2 were calculated, in a supercell of 120 atoms whose images lie 10.6 Å apart. There, at one mean-value k-point, away from Γ, VASP relaxed ten defect structures with PBEsol, and then, with r²SCAN, the best at each charge that the defect held. A relaxation stops, often at its first step in the second functional, once it is predicted to gain under 4 meV more in the first or 8 meV in the second, and that gain is counted. One that runs out of steps may have up to 50 meV left. The size correction (after Kumagai and Oba) uses a static permittivity of 6.7 to 7.9 by axis. Of two sites it is on the one that is lowest at a charge of −1, by 0.40 eV in PBEsol. Its other charges were started only there, and on another site its levels may differ.", "VASP then ran HSE06 on three of the defect's structures and on the perfect cell, with the atoms held. Those are the states that were stable in r²SCAN or might become so, with any other spin that lay lowest in PBEsol but that neither of the two could hold, and the hybrid hasn't tested any other charge. The valence-band top is the perfect cell's highest level, moved by r²SCAN's step from its k-point to the true top, and the gap of 4.8 eV is HSE06's by our DFT code. These values leave out spin–orbit coupling, which narrows the ground state's gap by 0.04 eV.", "As the Fermi level rises through the gap, the defect's charge goes from 0 to −1. (0/−1) lies 0.80 eV above the valence-band top and 4.01 eV below the conduction-band bottom. No positive state was found to be stable in the gap (but no starting structure put a second hole into the first one's distortion).", "Counting from the valence-band top, the study from r²SCAN's energies, in the same gap, has (0/−1) at 1.79 eV. That study's energy at a charge of 0 isn't plain r²SCAN's, whose self-interaction tends to spread a carrier. The trapped hole's energy is taken from its orbital, as calculated in the same structure without that carrier.", "At a charge of −1, it has 6 O at 1.90 to 1.97 Å, where Ta had 6 O at 1.93 to 1.98 Å. At a charge of 0, with one unpaired electron and 65% of the atoms' spin on one O, it has 6 O at 1.83 to 2.08 Å, where Ta had 6 O at 1.93 to 1.98 Å.", "At a charge of −2, HSE06 leaves a force of 1.3 eV/Å, net of any in the perfect cell, on an atom of a localised state that misses being stable by 0.03 eV, so that state might gain up to some tenths of an eV by relaxing. With self-interaction taken out, the study in r²SCAN traps a hole 1.79 eV from the valence-band top, at a charge of 0. Methods can differ by half an eV or more on such a carrier, even on one structure."]}, "run_times": {"this_property": ["Our DFT code, r²SCAN single point (60 atoms, 16 k-points): 8 s on 16 vCPUs (AMD EPYC).", "Our DFT code, HSE06 single point with band energies (60 atoms, 9 k-points, bands at 1 k-point): 4.2 min on 32 vCPUs (Intel Xeon).", "Our DFT code, r²SCAN single point with band energies (60 atoms, 30 k-points, bands at 4 k-points): 17 s on 16 vCPUs (AMD EPYC).", "Our DFT code, r²SCAN DFPT Γ-point phonons, permittivity and Born charges with their ground state (60 atoms, 16 k-points, further k-points of its own for the field's response): 7.6 min on 16 vCPUs (Intel Xeon).", "pydefect, finite-size charge corrections, 19 runs: 2 to 5 s each on 4 vCPUs, summing to 50 s.", "Its runs, timed or not, include those on the perfect crystal, and the semilocal search for the defect's structures."]}}